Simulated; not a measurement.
{"subject": "A step of wet etching: the Si–H bond of SiH₃–H, attacked in water by peracetic acid, as an oxidant, with 3 further water molecules", "context": "The molecule can be a dissolved product of etching. The etchant is met in mixtures of HF, H₂O₂ and acetic acid. Clusters and etchants are crossed systematically, so this needn't be a workable etch, and one step's rate isn't a film's etch rate.", "cluster_smiles": "[SiH3:1][H:2]", "etchant_smiles": "[OH:3][O:4]C(C)=O", "numbered_atoms": "1 is the centre, 2 leaves it, and 3 or an atom like it attacks, and parts from 4. Protons on N, O, S and halogens are free to move, so the names are of the starting forms.", "total_charge": 0, "method": {"search": "A learned potential (OrbMol-v2), with a correction for the solvent that we fitted to DFT, searched at random for the complexes, intermediates and saddles, with protons passing directly or by way of the other molecules. It kept only paths on which the named etchant breaks the named bond, though a water may bind the centre too, and which leave the cluster's other bonds whole. So an attack by another of the molecules, on another bond or on a capping group may be faster. Most of that search ran on a quicker network that we taught to copy the potential, which then refined the lowest. A further search sought only a 1,2-shift, in which the oxidant's O binds one end of the bond, and the other end moves on to it as the oxidant splits. All structures are closed shells, so no path by way of radicals, or of the solid's own electrons and holes, was searched.", "structures_and_vibrations": "B3LYP-D4 in PySCF, in a C-PCM continuum of water with SMD's radii (but at least 2 Å for metals), then converged the lowest candidates, followed each saddle downhill to both its ends by relaxations in short steps, and gave the vibrations, by differences of its forces. Its basis is def2-SVP on H to F, and def2-TZVP on heavier atoms without the main groups' f functions, with diffuse functions on N, chalcogens and halogens. Every structure, vibration and energy here is from DFT or beyond. ", "energies": "Final energies are single points by PySCF, in the def2-TZVPD basis with density fitting, in SMD's continuum of water at 25 °C, with SMD18's radii for Br and I and at least 2 Å for each metal. Elements past Kr have def2's scalar-relativistic core potentials, and there is no other relativity, no spin–orbit coupling and no counterpoise correction. The second continuum is C-PCM, with 1.2 times the van der Waals radii (1.32 Å for H, and at least 2.4 Å for metals) and no surface tensions. The values in a vacuum are on the same structures. There most ions with two or more negative charges don't bind their last electrons, which only the basis holds in. CCSD(T) is a composite estimate of its basis limit in a vacuum, with ωB97M-V's solvation energy added: Hartree–Fock in quadruple zeta, MP2's correlation extrapolated from triple and quadruple zeta (both by PySCF), and Psi4's DLPNO-CCSD(T) less its local MP2 in triple zeta, with its normal cut-offs, but for a tight one on pairs and looser ones on triples. The bases are jun-cc-pV(n+d)Z for H, B to F and Al to Cl, cc-pwCVnZ for the d block, and aug-cc-pwCVnZ less its highest diffuse shell for the heavier p block, with core potentials from Cu on. The d block's outer cores and the heavier p block's d shells are correlated, and other cores are frozen. On 14 small reactions of ours, the local approximation was 0.014 eV (0.6% of their mean size) from canonical CCSD(T) on average, and at most 0.04 eV (3%), and bound every complex a little too weakly.", "charges_and_bond_orders": "Charges, Wiberg's bond orders (both in intrinsic atomic orbitals) and frontier levels are ωB97M-V's in SMD. Atoms are numbered by their lines in that point's own structure, and angles are in degrees.", "free_energies": "A free energy adds to each method's energy the zero-point and thermal terms of a rigid rotor and harmonic oscillator, with Grimme's free-rotor entropy for soft modes, at 1 mol/L. Each state is the lowest arrangement that was found for it, with no symmetry number or entropy of conformers, so values are for one bond. Changes of conformer and of hydrogen bonds, the moves of protons away from an intermediate's centre or within the reactants' and products' complexes, and a metal's uptake of water are all taken to be fast.", "barriers_and_rates": "The barrier is the largest rise in free energy along the path, from the separate reactants, their complex, or any intermediate that is reached before that rise's top. B3LYP-D4, with estimated thermal terms, judges which minima off the path are so reached. But where such a minimum seemed deep enough to raise the barrier, and its way in lay within about 30 kJ/mol of that top, ωB97M-V at 25 °C settles it for all methods. Every method's barrier is along the path that is lowest by ωB97M-V, which needn't be its own lowest. Rates are Eyring's, with no tunnelling or recrossing. The continuum is that of pure water at 25 °C at every temperature, which is a rough stand-in for a hot or concentrated bath, and its own entropy is counted in the energy. Bringing molecules together costs a gas's entropy here, so a barrier from the separate reactants probably grows too fast with temperature, by roughly 15 kJ/mol in 100 K, and these rates give no reliable activation energy."}, "known_errors": "These calculations missed their check against measurements, in every method. On 31 measured rates of molecules in water, ωB97M-V's barriers are 13 kJ/mol (17%) off on average, which is over a hundredfold in rate. It orders 49 of 53 clearly different pairs of molecules' rates rightly, but its differences are about as far off as the measured ones are large. Against 19 etch rates of Si, Ge and their compounds, each taken as one site's barrier, it's 27 kJ/mol (30%) off, and orders only 16 of 21 clear pairs rightly, so it doesn't predict selectivities. Its 22 activation energies are 30 kJ/mol (51%) too low on average. No molecule tested an oxidation, fluoride's attack on Si, or any bond of Si or Ge but Si–O, and nothing tested HfO₂, ZrO₂, a low-k film or any III–V compound but AlN. For Si–Si and Si–H bonds, ωB97M-V's barriers are 4 kJ/mol (5%) off on average against five etch rates of silicon, in baths with no oxidant. In our oxidations by peroxides, ωB97M-V is on average 14 kJ/mol (about 12% of the barrier) above CCSD(T) at 100 highest saddles whose O–O is over 1.7 Å, by up to 49, but on average level with it at 292 shorter ones. So a barrier with a long O–O is probably too high, and its choice between two mechanisms with unlike O–O lengths is unreliable. The products' complex is the lowest oxidised form that was found, which may lie further steps beyond the last saddle. In our own tests, three new searches in place of the one, with an earlier and less thorough way of following them up, moved 102 barriers by 4 kJ/mol (6%) on average, 13 of them by over 10, and by at most 26. Converging and vibrating the structures again in a triple-zeta basis on every atom moved 21 smaller cases' barriers by 1.2 kJ/mol (1.4%) on average, and by at most 4. The forces leave out the grid's response. Adding it, on a finer grid, moved 34 structures' free energies by 0.3 kJ/mol on average (0.4% of a typical barrier), and by at most 3.", "separate_reactants": {"about": "The zero of every level is the cluster alone at 1 mol/L, and the etchant together with its waters at 1 mol/L, each in the continuum.", "cluster": {"centre": "Si1", "centre's_charge": 0.59, "centre's_neighbours": [{"atoms": "Si1–H2", "group": "H, which leaves", "length_ang": 1.484, "bond_order": 0.97, "charge": -0.15}, {"atoms": "Si1–H3", "group": "H", "length_ang": 1.484, "bond_order": 0.97, "charge": -0.15, "angle_from_the_leaving_atom": 109}, {"atoms": "Si1–H4", "group": "H", "length_ang": 1.484, "bond_order": 0.97, "charge": -0.15, "angle_from_the_leaving_atom": 109}, {"atoms": "Si1–H5", "group": "H", "length_ang": 1.484, "bond_order": 0.97, "charge": -0.15, "angle_from_the_leaving_atom": 109}], "highest_filled_eV": -12.002, "lowest_empty_eV": 1.336}, "etchant_with_its_waters": {"molecules": "C₂H₄O₃ + 3 H₂O", "highest_filled_eV": -11.032}}, "mechanism": "oxidation in one step", "lowest_path_found": [{"point": "the reactants' complex", "molecules": "C₂H₄O₃ + SiH₄ + 3 H₂O", "free_energy_at_25_C_kJ_per_mol": {"ωB97M-V": 22.3, "PBE0-D3(BJ)": 21.9, "r²SCAN-D4": 22.5, "LC-ωPBE-D3(BJ)": 22.0, "CCSD(T)": 23.7, "ωB97M-V in C-PCM": 28.1}, "energy_without_thermal_terms_by_ωB97M-V_kJ_per_mol": -16.2, "centre": "Si1", "centre's_charge": 0.57, "centre's_neighbours": [{"atoms": "Si1–H2", "group": "H, which leaves", "length_ang": 1.484, "bond_order": 0.96, "charge": -0.14}, {"atoms": "Si1–H11", "group": "H", "length_ang": 1.485, "bond_order": 0.96, "charge": -0.14, "angle_from_the_leaving_atom": 109}, {"atoms": "Si1–H12", "group": "H", "length_ang": 1.482, "bond_order": 0.96, "charge": -0.15, "angle_from_the_leaving_atom": 109}, {"atoms": "Si1–H13", "group": "H", "length_ang": 1.481, "bond_order": 0.96, "charge": -0.14, "angle_from_the_leaving_atom": 110}]}, {"point": "saddle 1", "what": "Between the two ends of its descents, Si1–O3 forms, H2–O3 forms, Si1–H2 breaks, O3–O4 breaks and H19 moves from O8 to O7.", "unstable_mode_per_cm": "573i", "that_mode_mostly_changes": ["H2–O3", "O3–O4"], "free_energy_at_25_C_kJ_per_mol": {"ωB97M-V": 136.9, "PBE0-D3(BJ)": 118.4, "r²SCAN-D4": 91.4, "LC-ωPBE-D3(BJ)": 151.7, "CCSD(T)": 135.6, "ωB97M-V in C-PCM": 146.5}, "energy_without_thermal_terms_by_ωB97M-V_kJ_per_mol": 91.9, "centre": "Si1", "centre's_charge": 0.77, "centre's_neighbours": [{"atoms": "Si1–H2", "group": "H, which leaves", "length_ang": 1.587, "bond_order": 0.61, "charge": -0.2}, {"atoms": "Si1–O3", "group": "O(O)", "length_ang": 1.781, "bond_order": 0.52, "charge": -0.53, "hydrogen_bonds_accepted": 1, "angle_from_the_leaving_atom": 65}, {"atoms": "Si1–H11", "group": "H", "length_ang": 1.522, "bond_order": 0.83, "charge": -0.23, "angle_from_the_leaving_atom": 92}, {"atoms": "Si1–H12", "group": "H", "length_ang": 1.498, "bond_order": 0.9, "charge": -0.19, "angle_from_the_leaving_atom": 98}, {"atoms": "Si1–H13", "group": "H", "length_ang": 1.514, "bond_order": 0.82, "charge": -0.25, "angle_from_the_leaving_atom": 155}], "other_changing_bonds": [{"atoms": "H2–O3", "length_ang": 1.815, "bond_order": 0.17}, {"atoms": "O3–O4", "length_ang": 1.619, "bond_order": 0.74}, {"atoms": "O7–H19", "length_ang": 1.565, "bond_order": 0.16}]}, {"point": "the products' complex", "molecules": "C₂H₄O₂ + SiH₄O + 3 H₂O", "free_energy_at_25_C_kJ_per_mol": {"ωB97M-V": -398.4, "PBE0-D3(BJ)": -397.1, "r²SCAN-D4": -393.1, "LC-ωPBE-D3(BJ)": -400.3, "CCSD(T)": -407.2, "ωB97M-V in C-PCM": -396.0}, "energy_without_thermal_terms_by_ωB97M-V_kJ_per_mol": -451.5, "centre": "Si1", "centre's_charge": 1.03, "centre's_neighbours": [{"atoms": "Si1–H2", "group": "H(O), which leaves", "length_ang": 2.323, "bond_order": 0, "charge": 0.39}, {"atoms": "Si1–O3", "group": "OH", "length_ang": 1.661, "bond_order": 0.74, "charge": -0.89, "hydrogen_bonds_accepted": 2}, {"atoms": "Si1–H11", "group": "H", "length_ang": 1.48, "bond_order": 0.93, "charge": -0.17}, {"atoms": "Si1–H12", "group": "H", "length_ang": 1.484, "bond_order": 0.91, "charge": -0.18}, {"atoms": "Si1–H13", "group": "H", "length_ang": 1.484, "bond_order": 0.91, "charge": -0.18}]}], "barrier": {"at_25_C_kJ_per_mol": {"ωB97M-V": 136.9, "PBE0-D3(BJ)": 118.4, "r²SCAN-D4": 91.4, "LC-ωPBE-D3(BJ)": 151.7, "CCSD(T)": 135.6, "ωB97M-V in C-PCM": 146.5}, "range_over_the_methods_kJ_per_mol": 60.3, "that_range_as_percent_of_ωB97M-V's_barrier": 44, "by_ωB97M-V_it_runs": "from the separate reactants to saddle 1", "its_parts_by_ωB97M-V_kJ_per_mol": {"energy_in_a_vacuum": 111.8, "the_continuum": -19.9, "zero_point_energy": 2.3, "thermal_enthalpy": -2.7, "minus_T_times_entropy": 45.4}, "the_same_rise_by_the_structures'_B3LYP-D4_kJ_per_mol": 128.2}, "rates": [{"celsius": 25, "barrier_by_ωB97M-V_kJ_per_mol": 136.9, "log10_of_the_rate_per_second_with_1_mol_per_L_of_etchant": {"ωB97M-V": -11.2, "PBE0-D3(BJ)": -8.0, "r²SCAN-D4": -3.2, "LC-ωPBE-D3(BJ)": -13.8, "CCSD(T)": -11.0, "ωB97M-V in C-PCM": -12.9}, "log10_of_the_dilute_rate_constant_from_the_separate_reactants_by_ωB97M-V_L_per_mol_s": -11.2}, {"celsius": 80, "barrier_by_ωB97M-V_kJ_per_mol": 145.4, "log10_of_the_rate_per_second_with_1_mol_per_L_of_etchant": {"ωB97M-V": -8.6, "PBE0-D3(BJ)": -5.9, "r²SCAN-D4": -1.9, "LC-ωPBE-D3(BJ)": -10.8, "CCSD(T)": -8.4, "ωB97M-V in C-PCM": -10.1}}], "net_reaction": {"about": "That bond's reaction with the neutral reagent, between separate molecules in the continuum with no explicit water, each at 1 mol/L but for water, which is pure. The path's own products may differ from these, as by taking up water. Against eight measured equilibria, ωB97M-V's net reactions are 28 kJ/mol (109%) too favourable for the four in which HF replaces a borate's OH, and 6 (47%) off on average for the rest.", "smiles": "CC(=O)OO + [SiH4] >> CC(=O)O + O[SiH3]", "free_energy_at_25_C_kJ_per_mol": {"ωB97M-V": -416.0, "PBE0-D3(BJ)": -407.2, "r²SCAN-D4": -402.0, "LC-ωPBE-D3(BJ)": -417.4, "CCSD(T)": -425.6, "ωB97M-V in C-PCM": -411.5}, "energy_without_thermal_terms_by_ωB97M-V_kJ_per_mol": -425.0}, "other_saddles_or_held_points": {"about": "These are the structures' own B3LYP-D4 energies, with no thermal terms, above the reactants' complex. None is on the paths above.", "list": [{"between": ["the reactants' complex", "the products' complex"], "is_a_saddle": true, "energy_kJ_per_mol": 91.0, "changing_bonds_ang": ["Si–H 1.61", "Si–O 2.85", "H–O 1.30", "O–O 1.81", "O–H 1.02"]}]}, "starts_in_the_search": 11150, "series": ["Si–H, with H or SiH₃ on the centre, in which what changes is the number of SiH₃ groups on the centre", "Si–H, with H or GeH₃ on the centre, in which what changes is the number of GeH₃ groups on the centre", "Si–H, with H or OH on the centre, in which what changes is the number of OH groups on the centre", "Si–H, with H or F on the centre, in which what changes is the number of F groups on the centre", "Si–H, with H or NH₂ on the centre, in which what changes is the number of NH₂ groups on the centre", "Si–H, with H or CH₃ on the centre, in which what changes is the number of CH₃ groups on the centre", "SiH₃–H with each etchant"], "structures_ang": {"the separate cluster": ["Si 0.000 0.000 0.000", "H 0.096 1.354 0.601", "H 1.251 -0.303 -0.740", "H -0.196 -1.005 1.074", "H -1.151 -0.045 -0.936"], "the reactants' complex": ["Si 2.292 -0.434 0.912", "H 1.993 -0.587 2.358", "O -2.067 0.812 -0.789", "O -1.891 1.260 0.557", "C -1.447 0.294 1.389", "C -1.353 0.807 2.793", "O -1.170 -0.832 1.028", "O 0.050 1.778 -1.972", "O -0.748 -2.061 -1.464", "O 1.113 -0.567 -2.799", "H 3.747 -0.199 0.740", "H 1.543 0.726 0.373", "H 1.906 -1.669 0.191", "H -1.246 1.207 -1.245", "H -0.330 0.632 3.157", "H -2.042 0.219 3.419", "H -1.604 1.872 2.862", "H 0.648 2.140 -1.300", "H 0.506 0.960 -2.307", "H 0.461 -1.167 -2.354", "H -0.400 -2.912 -1.159", "H -0.951 -1.564 -0.641", "H 0.990 -0.715 -3.749"], "saddle 1": ["Si 2.008 -0.289 -0.736", "H 1.780 1.281 -0.775", "O 0.380 0.225 -1.243", "O -0.680 -0.916 -1.686", "C -1.338 -1.461 -0.695", "C -2.228 -2.591 -1.147", "O -1.254 -1.132 0.491", "O -0.826 1.123 1.665", "O 1.549 1.156 2.667", "O -0.963 2.505 -0.475", "H 2.758 -0.211 0.586", "H 3.060 -0.364 -1.800", "H 1.584 -1.737 -0.614", "H 2.131 0.705 2.025", "H -3.211 -2.483 -0.668", "H -1.775 -3.532 -0.797", "H -2.333 -2.625 -2.238", "H 0.117 1.164 2.063", "H -0.925 0.221 1.205", "H 1.908 2.055 2.743", "H -0.411 3.302 -0.523", "H -0.450 1.803 -0.942", "H -0.880 1.801 0.893"], "the products' complex": ["Si 0.433 0.268 3.108", "H 0.183 -0.448 0.912", "O 0.523 0.325 1.451", "O -0.371 -1.711 0.018", "C -1.219 -1.746 -0.879", "C -1.685 -3.028 -1.503", "O -1.792 -0.672 -1.375", "O -1.066 1.627 -0.457", "O 2.602 1.417 -0.039", "O 1.025 2.417 -2.047", "H 1.003 1.543 3.595", "H -0.978 0.137 3.552", "H 1.214 -0.876 3.641", "H -1.461 0.212 -0.968", "H -1.184 -3.888 -1.043", "H -1.477 -3.003 -2.584", "H -2.776 -3.117 -1.381", "H 1.683 2.097 -1.380", "H -0.384 1.981 -1.082", "H 3.195 0.696 -0.301", "H 1.913 0.991 0.521", "H 1.167 3.374 -2.105", "H -0.551 1.404 0.346"]}, "run_times": ["search by a learned potential (OrbMol-v2) plus a model of solvation, 3 runs (18 to 23 atoms): 284 to 1,137 s each on 16 vCPUs (AMD EPYC, Intel Xeon).", "convergence of saddles, with the descents to their ends, by B3LYP-D4 in C-PCM water, in PySCF, 4 runs (23 atoms): 225 to 939 s each on 8 vCPUs (Intel Xeon).", "relaxation of the lowest candidates by B3LYP-D4 in C-PCM water, in PySCF, 3 runs (23 atoms): 282 to 572 s each on 8 vCPUs (AMD EPYC).", "search by a learned potential (OrbMol-v2) plus a model of solvation (23 atoms): 364 s on 32 vCPUs (AMD EPYC).", "vibrations by B3LYP-D4 in C-PCM water, in PySCF, 5 runs (18 to 23 atoms): 214 to 694 s each on 16 vCPUs (AMD EPYC).", "def2-TZVPD single points in PySCF, in four functionals in SMD water, and in ωB97M-V also in C-PCM and a vacuum, 11 runs (5 to 23 atoms): 30 to 690 s each on 4 vCPUs (AMD EPYC, Intel Xeon).", "search by a learned potential (OrbMol-v2) plus a model of solvation, 4 runs (5 to 9 atoms): 16 to 279 s each on 4 vCPUs (AMD EPYC).", "relaxation of the lowest candidates by B3LYP-D4 in C-PCM water, in PySCF, 5 runs (5 to 18 atoms): 15 to 246 s each on 4 vCPUs (AMD EPYC).", "vibrations by B3LYP-D4 in C-PCM water, in PySCF, 4 runs (5 to 9 atoms): 13 to 58 s each on 4 vCPUs (AMD EPYC)."]}